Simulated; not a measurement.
{"formula": "SnGe7", "space_group": "P-43m", "property": "thermal expansion", "method": {"name": "the quasi-harmonic approximation to first order (Grüneisen's relation), by finite displacements in r²SCAN", "program": "The DFT code for the forces and stresses, with our own scripts for the phonons and their sums", "known_error": "In our test of r²SCAN on 24 metals, mostly elements, the mean coefficient near 300 K was typically 10% from the measured one, and nine in ten were within 27%."}, "notes": ["The phonons are frozen waves at 5 special wavevectors, in supercells of up to 32 atoms, with the crystal pulled and pushed by up to 0.8%.", "The modes and the stiffness are kept as at 0 K, so above 300 K a real crystal's coefficient usually rises further than these do.", "The full quasi-harmonic approximation, which lets the crystal soften as it swells and here, as a simplification, takes each frequency as a straight line in the strain, is no surer than the first order.", "The listed modes are at the volume of 0 K, and their Grüneisen parameters are for pressure from all sides. A single mode's is less sure than a group's, above all at a low frequency.", "Left out are defects, melting and other changes of phase, and any anharmonicity beyond the modes' shift with strain.", "A mean coefficient is over the directions, and at one temperature unless a range is named. The bulk moduli are Reuss's bound. Those at 0 and 300 K are the static lattice's at those temperatures' volumes, so they have only the softening that comes from swelling. The modes are grouped by frequency, and their Grüneisen parameters are weighted by heat capacity. Those, the thermal pressures and any compliances are at the volume of 0 K with zero-point motion, and the mean coefficient is the thermal pressure over three times the modulus there.", "Wavevectors q are in the reciprocal axes of the conventional cell.", "The values leave out spin–orbit coupling.", "The remaining notes are on the crystal's structure and ground state.", "r²SCAN puts grey tin, the reference for Sn, about 0.1 eV per atom too far below white tin, the metal (against the real difference in Mehl et al., arXiv:2010.07168). So a metal's formation energy can be about 0.1 eV too high for each Sn atom, as our fit to measured intermetallics also finds, with a wide scatter. That changes its energy above the hull only where elemental Sn is a competing phase."], "caution": "The crystal's structure or ground state is in some doubt; see the notes after the results.", "structure": {"cell": {"a": 5.795}, "sites": [["Sn", "1a", 0, 0, 0], ["Ge", "3c", 0, 0.5, 0.5], ["Ge", "4e", 0.2584, 0.2584, 0.2584]], "relaxed_in": "r²SCAN", "starting_structure": "an ordered model of a disordered alloy, made by putting other elements into a structure from the Materials Project or the Crystallography Open Database and relaxing it with the learned potential PET-OMat"}, "values": {"mean_linear_expansion_at_300_K_1e-6_per_K": 7.0, "mean_linear_expansion_by_temperature_1e-6_per_K": {"100 K": 3.4, "200 K": 6.2, "300 K": 7.0, "400 K": 7.3, "500 K": 7.5, "700 K": 7.7, "1000 K": 7.8, "1300 K": 7.9}, "mean_linear_expansion_from_300_to_1000_K_1e-6_per_K": 7.6, "fully_quasi_harmonic_expansion_at_300_K_1e-6_per_K": 7.2, "electrons_part_of_expansion_1e-6_per_K": 0.1, "mean_gruneisen_parameter_at_300_K": 0.85, "mean_frequency_by_third_of_the_modes_cm-1": {"lowest": 78, "middle": 195, "highest": 259}, "gruneisen_parameter_by_third_of_the_modes": {"lowest": 0.1, "middle": 1.2, "highest": 1.4}, "part_of_mean_expansion_by_third_of_the_modes_1e-6_per_K": {"lowest": 0.1, "middle": 3.2, "highest": 3.6}, "thermal_pressure_at_300_K_MPa_per_K": 1.3, "zero_point_swelling_percent_of_volume": 0.38, "volume_at_300_K_Å3_per_atom": 24.51, "density_at_300_K_g_per_cm3": 5.31, "static_bulk_modulus_GPa": 65, "bulk_modulus_at_0_K_GPa": 64, "bulk_modulus_at_300_K_GPa": 63, "heat_capacity_at_constant_pressure_at_300_K_J_per_K_mol_atoms": 23.4, "specific_heat_at_300_K_J_per_g_K": 0.298, "calculated_wavevectors": [{"at": "q = (1/4, 0, 0)", "percent_of_zone": 12.5, "modes_as_cm-1_and_gruneisen_parameter": [[42, 0.5], [42, 0.5], [65, 1.4], [73, -0.7], [73, -0.7], [84, -0.2], [91, -0.3], [91, -0.3], [93, -0.3], [180, 1.21], [201, 1.19], [201, 1.19], [203, 1.29], [213, 1.15], [249, 1.46], [249, 1.46], [249, 1.1], [251, 1.58], [251, 1.54], [251, 1.54], [255, 1.43], [268, 1.31], [268, 1.31], [275, 1.24]]}, {"at": "q = (1/4, 1/4, 0)", "percent_of_zone": 25.0, "modes_as_cm-1_and_gruneisen_parameter": [[46, 0.2], [60, 0.6], [75, -0.7], [82, -0.1], [84, 0.3], [88, -0.1], [92, -0.1], [93, 0.9], [109, 0.2], [167, 1.2], [172, 1.19], [193, 1.22], [203, 1.32], [225, 1.3], [234, 1.23], [249, 1.47], [251, 1.34], [252, 1.52], [252, 1.41], [257, 1.44], [258, 1.49], [263, 1.29], [267, 1.33], [267, 1.35]]}, {"at": "q = (1/2, 1/4, 0)", "percent_of_zone": 25.0, "modes_as_cm-1_and_gruneisen_parameter": [[68, 0.1], [69, 0.0], [80, 0.4], [82, 0.2], [87, 0.1], [89, 0.0], [103, 0.3], [111, 0.2], [128, 1.1], [133, 1.2], [168, 1.2], [176, 1.14], [206, 1.41], [209, 1.34], [243, 1.27], [245, 1.26], [251, 1.35], [252, 1.44], [255, 1.43], [258, 1.52], [259, 1.39], [261, 1.42], [262, 1.41], [264, 1.19]]}, {"at": "q = (1/2, 1/4, 1/4)", "percent_of_zone": 25.0, "modes_as_cm-1_and_gruneisen_parameter": [[59, -0.5], [66, -0.4], [71, 0.1], [77, 0.3], [81, -0.2], [82, 0.0], [93, 0.3], [102, 0.3], [148, 1.1], [152, 1.1], [171, 0.92], [182, 0.96], [211, 1.55], [213, 1.47], [242, 1.23], [243, 1.35], [252, 1.3], [255, 1.32], [258, 1.34], [259, 1.36], [261, 1.47], [262, 1.42], [264, 1.38], [266, 1.26]]}, {"at": "q = (1/2, 1/2, 1/4)", "percent_of_zone": 12.5, "modes_as_cm-1_and_gruneisen_parameter": [[62, -0.5], [62, -0.5], [67, -0.5], [69, -0.5], [74, 0.1], [80, 0.1], [80, 0.1], [83, 0.2], [171, 0.9], [172, 0.95], [172, 0.95], [185, 1.11], [222, 1.47], [222, 1.47], [228, 1.35], [232, 1.42], [257, 1.3], [257, 1.23], [257, 1.23], [262, 1.36], [263, 1.45], [265, 1.47], [266, 1.34], [266, 1.34]]}]}, "ground_state": {"method": "r²SCAN", "program": "dft", "energy_above_hull_meV_per_atom": 35, "magnetic_order": "none"}, "notes_on_the_results": {"notes": ["As a check, a set that samples the zone more coarsely (2 special wavevectors, in supercells of up to 32 atoms) gives a mean coefficient of 7.0 × 10⁻⁶/K and a mean Grüneisen parameter of 0.85. Both sets were chosen by the learned potentials PET-OMAD and PET-MAD, which give 5.8 and 7.1 × 10⁻⁶/K for the mean coefficient, on structures that the potentials relaxed and DFT didn't.", "In the coarser set of wavevectors, the Grüneisen parameters of the groups of modes differ by up to 0.02, and their mean frequencies by up to 1%.", "Modes with a negative Grüneisen parameter cancel 5% of what the rest adds to the mean coefficient. In the coarser set that share is 5%.", "In DFT the crystal has no imaginary mode at the wavevectors that were calculated for these numbers, near the volume that zero-point motion gives it. The electrons are smeared by 0.25 eV, which can hide an instability that comes from states near the Fermi level. The crystal is stable throughout the zone in the learned potentials PET-OMAD, PET-MAD and PET-OMat, on structures that the potentials relaxed and DFT didn't.", "A separate calculation of its harmonic spectrum, by frozen waves, found no imaginary mode at its own wavevectors.", "The remaining notes are on the crystal's structure and ground state.", "The ground state's bands, in r²SCAN, touch or overlap only slightly, and that functional can close a real gap."]}, "run_times": {"this_property": ["The learned potential PET-OMAD, relaxation, and quasi-harmonic phonons in supercells (8-atom unit cell): 78 s on 4 vCPUs (AMD EPYC).", "The learned potential PET-MAD, relaxation, and quasi-harmonic phonons in supercells (8-atom unit cell): 1.9 min on 4 vCPUs (AMD EPYC).", "The learned potential PET-OMat, relaxation, and quasi-harmonic phonons in supercells (8-atom unit cell): 79 s on 4 vCPUs (AMD EPYC).", "r²SCAN single point, 8 runs (8 atoms, 500 k-points): 15 to 25 s each on 4 vCPUs (AMD EPYC), summing to 2.8 min.", "r²SCAN single point, 56 runs (32 atoms): from 27 s (32 k-points) to 91 s (48 k-points) on 16 vCPUs, summing to 40 min.", "Together these used 11 vCPU-hours."]}}